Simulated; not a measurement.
{"formula": "Rh2FeSb", "space_group": "I4/mmm", "property": "surface energy and work function", "of": {"face": "(0 0 1)", "termination": "half a plane of FeSb, with 2 Rh at 1.83 Å beneath it as cut"}, "method": {"name": "r²SCAN on a slab", "program": "dft", "known_error": "In our r²SCAN tests on four faces of Fe and Ni, work functions were 0.25 to 1.0 eV too low, and Fe's mean surface energy matched measurement; other magnets' are untested."}, "notes": ["The slab was started in the crystal's magnetic order, and no other was tried at the face.", "The surface stress is rough: in our test on one face of a metal, it went from 0.8 to 1.9 N/m with the mesh and the thickness.", "The moments are sizes, for each element's outermost atoms, however deep those lie. Each is within a sphere whose radius is about 0.4 of its atom's shortest bond, so a change in that bond at the face changes the value by that alone.", "The cut leaves half of one plane on each side, and a face that ends in a whole plane can have very different values.", "The cut breaks 24.6 Rh–Fe (2.72 Å), 24.6 Rh–Sb (2.72 Å) and 12.3 Fe–Sb (2.85 Å) bonds per nm², for the two new faces together.", "The slab is bare and stoichiometric. A learned potential (PET-OMat) chose its cut and starting positions, from which r²SCAN relaxed it. A reconstruction may have been missed, and no other thickness was tried.", "The values leave out spin–orbit coupling.", "The remaining notes are on the crystal's structure and ground state.", "r²SCAN puts the magnetic metals Cr, Fe and Co too low in energy beside many of their compounds, so one that has been made can seem unstable, most of all where that element is among its competing phases.", "r²SCAN can give a metal moments that are too large, or that the real one lacks, and can choose the wrong order."], "structure": {"cell": {"a": 4.029, "c": 7.327}, "sites": [["Rh", "4d", 0, 0.5, 0.25], ["Fe", "2a", 0, 0, 0], ["Sb", "2b", 0, 0, 0.5]], "relaxed_in": "r²SCAN", "starting_structure": "a calculated one from the Materials Cloud three-dimensional crystals database, as copied in the data set Massive Atomic Diversity", "slab": {"atoms": 24, "thickness_A": 11.0, "surface_cell": {"a": 5.7, "b": 5.7, "gamma": 90.0}}}, "values": {"surface_energy_J_per_m2": 1.44, "work_function_eV": 4.3, "tensile_surface_stress_averaged_over_directions_N_per_m": -0.6, "outer_atoms_move_out_from_slab_middle_A": {"Fe": -0.4, "Sb": -0.18}, "moment_within_spheres_of_topmost_atoms_μB": {"Fe": 3.35}, "their_moment_within_spheres_in_the_crystal_μB": {"Fe": 3.21}}, "ground_state": {"method": "r²SCAN", "program": "dft", "energy_above_hull_meV_per_atom": 115, "magnetic_order": "ferromagnetic"}, "run_times": {"this_property": ["The learned potential PET-OMat, first guess at the structure, which DFT may not use (4 atoms): 9 s on 4 vCPUs (AMD EPYC).", "The learned potential PET-OMat, screening and relaxations of candidate slabs, 3 runs (at most 96 atoms): from 28 s (1 face) to 86 s (13 faces) on 16 vCPUs (AMD EPYC), summing to 2.4 min.", "r²SCAN relaxation in a fixed cell (20 atoms, 56 k-points, spin-polarised, cell with vacuum, 5 steps): 40 s on 16 vCPUs (AMD EPYC).", "r²SCAN single point (20 atoms, 120 k-points, spin-polarised, cell with vacuum): 3.5 min on 16 vCPUs (Intel Xeon).", "r²SCAN single point (4 atoms, 3,480 k-points, spin-polarised): 63 s on 4 vCPUs (AMD EPYC 9R45).", "r²SCAN relaxation in a fixed cell, 4 runs (spin-polarised, cell with vacuum): from 52 s (24 atoms, 49 k-points, 5 steps) to 2.5 min (24 atoms, 40 k-points, 6 steps) on 16 vCPUs (AMD EPYC), summing to 5.7 min.", "r²SCAN single point, 7 runs (spin-polarised): from 44 s (8 atoms, 1,862 k-points) to 1.7 min (24 atoms, 100 k-points, cell with vacuum) on 16 vCPUs (AMD EPYC), summing to 7.9 min.", "r²SCAN single point (4 atoms, 3,724 k-points, spin-polarised): 1.9 min on 4 vCPUs (AMD EPYC).", "Together these used 5.6 vCPU-hours.", "These runs were for 5 cuts of its faces together."]}}